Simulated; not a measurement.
{"formula": "Pd2In3", "space_group": "P-3m1", "property": "vacancy", "of": {"defect": "In vacancy", "site": ["In", "2d", "1/3", "2/3", 0.6445], "charge": 0}, "method": {"name": "r²SCAN supercell, relaxed in a fixed cell", "program": "dft", "known_error": "In 25 pure metals the vacancy's energy was 0.3 eV from the measured one on average and up to 1.1 eV off; no alloy or metallic compound was checked, and of magnetic compounds only two oxides, whose O vacancies were 0.3 and 0.9 eV too high."}, "notes": ["It is in a supercell of 50 atoms that repeats every 9.6 Å.", "In the compound the chemical potential of In is at most its element's, and wherever it is lower, the vacancy costs less by as much.", "An element's sites are numbered in the order in which the structure lists them."], "values": {"formation_energy_with_its_atom_put_in_its_element_eV": 1.67, "the_same_with_no_atom_moved_eV": 2.02, "element_as": "tetragonal In (space group I4/mmm)", "change_of_net_moment_muB": 0.0}, "structure": {"cell": {"a": 4.562, "c": 5.537}, "sites": [["Pd", "2d", "1/3", "2/3", 0.1493], ["In", "1a", 0, 0, 0], ["In", "2d", "1/3", "2/3", 0.6445]], "relaxed_in": "r²SCAN", "starting_structure": "a calculated one from the Materials Project"}, "ground_state": {"method": "r²SCAN", "program": "dft", "energy_above_hull_meV_per_atom": 0, "magnetic_order": "none"}, "notes_on_the_results": {"notes": ["Of the sites that DFT relaxed, the cheapest is In2.", "Relaxing moves the nearest atoms: 5 Pd by 0.09 Å outwards on average; 6 In by 0.11 to 0.28 Å inwards.", "A learned potential (PET-OMat) gave DFT its first guesses. It also pushed the atoms around this vacancy to look for other minima, and the lowest that it reached in that way led DFT to a higher form. Also relaxed: In2 from a pushed guess, 0.01 eV higher (its largest move is Pd's 2.74 Å and its tightest new contact is Pd–Pd at 2.87 Å); In1, 0.02 eV higher (its largest move is In's 0.17 Å)."]}, "run_times": {"this_property": ["The learned potential PET-OMat, relaxations of a supercell with a vacancy (49 atoms, 2 defect positions): 33 s on 16 vCPUs (Intel Xeon).", "r²SCAN relaxation in a fixed cell, 4 runs (3×3×3 k-mesh, 4 steps): from 3.0 min to 15 min (both of those: 49 atoms) on 16 vCPUs, summing to 32 min.", "r²SCAN single point, 12 runs: from 18 s (5 atoms, 1,500 k-points) to 16 min (49 atoms, 150 k-points) on 16 vCPUs, summing to 79 min.", "r²SCAN single point (5 atoms, 270 k-points): 13 s on 4 vCPUs (Intel Xeon).", "Together these used 30 vCPU-hours.", "Its runs, timed or not, include those on the perfect crystal, but not any shared ones behind its element's energy."]}}